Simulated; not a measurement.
{"formula": "CaPdZn", "space_group": "Pnma", "property": "plasma frequency and Fermi velocity", "method": {"name": "r²SCAN", "program": "The DFT code and BoltzTraP2 26.3.1", "known_error": "In our tests on 28 metals, its plasma frequencies missed the measured ones by 13% in the median and were mostly too high, most of all in the magnets Fe and FeSn, at 1.7 and 2.6 times the measured."}, "notes": ["BoltzTraP2 interpolated the bands from 1001 irreducible k-points. The sums over the Fermi surface are at 300 K, without spin–orbit coupling. The plasma frequency is Drude's, unscreened. All electrons are taken to have one mean free path λ, which isn't calculated. Correlations that make electrons heavier are left out."], "values": {"plasma_frequency_eV": 4.8, "rms_fermi_velocity_1e5_m_per_s": 7.06, "resistivity_times_mean_free_path_1e-16_ohm_m2": 15.7, "lowest_plasma_frequency_eV": 4.46, "highest_plasma_frequency_eV": 5.33, "resistivity_times_mean_free_path_along_best_axis_1e-16_ohm_m2": 12.5, "resistivity_times_mean_free_path_along_worst_axis_1e-16_ohm_m2": 18.4}, "structure": {"cell": {"a": 7.127, "b": 4.401, "c": 7.628}, "sites": [["Ca", "4c", 0.0099, 0.25, 0.1935], ["Pd", "4c", 0.2975, 0.25, 0.9012], ["Zn", "4c", 0.1698, 0.25, 0.5801]], "relaxed_in": "r²SCAN", "starting_structure": "a calculated one from the Materials Project"}, "ground_state": {"method": "r²SCAN", "program": "dft", "energy_above_hull_meV_per_atom": 0, "magnetic_order": "none"}, "notes_on_the_results": {"notes": ["The plasma frequency is 5.33 eV along b, 4.57 along c and 4.46 along a, with a root mean square of 4.80. On their own k-mesh, these sums have 0.35 states per eV and atom at the Fermi level.", "The resistivity times λ is 12.5 × 10⁻¹⁶ Ω m² along b, 17.5 along c and 18.4 along a, with a harmonic mean of 15.7."]}, "run_times": {"this_property": ["r²SCAN single point with band energies, 7 runs (12 atoms, 180 k-points): from 12 s (bands at 69 k-points) to 32 s (bands at 1,001 k-points) on 16 vCPUs (AMD EPYC), summing to 2.3 min.", "BoltzTraP2, band interpolation and Boltzmann transport, 4 runs (12 atoms, 8 bands): from 5 s (69 irreducible k-points) to 13 s (1,001 irreducible k-points) on 4 vCPUs (AMD EPYC), summing to 33 s.", "Together these used 39 vCPU-minutes."]}}